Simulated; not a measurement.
{"formula": "Ca2Co2Ir3B4", "space_group": "Fmmm", "property": "relaxed structure and formation energy", "method": {"name": "r²SCAN", "program": "dft", "known_error": "On alloys and other crystals with few anions or none in our tests, it missed measured formation enthalpies by 0.05 eV per atom and volumes by 1.5% on average. Its competing phases and elements may have used any of our builds. Put on one zero, their energies agreed within 0.13 meV per atom in nine of ten, but about one magnetic run in fifty ended in another state."}, "notes": ["A learned potential took the relaxation's first steps, and DFT finished it. No distortion of lower symmetry was looked for, except any that an order of spins or orbitals brings, so the crystal may be unstable against one.", "The values with spin–orbit coupling rest on a further run, with no atom moved. All the others leave it out.", "The hull is built from a list of measured and predicted phases of these elements, in the same method. Most of those were relaxed by a learned potential and then loosely by DFT, which in a few left the potential's cell as it was.", "In our tests the cohesive energies of 22 transition metals missed by 0.4 eV per atom on average, and a compound carries its elements' errors in proportion.", "The states at the Fermi level are averaged over about 0.1 eV.", "A label such as Ir1 counts that element's sites, in the structure's order.", "Our list of phases has no other structure of this formula, so none was compared.", "r²SCAN puts the magnetic metals Cr, Fe and Co too low in energy beside many of their compounds, so one that has been made can seem unstable, most of all where that element is among its competing phases. In our tests, the formation energies of CoSb, Co₂P, Zr₂Co, HfCo₂, FeGe, FeSi and Cr₃Si lay about 0.1 to 0.2 eV per atom above measured ones, but those of Pt's alloys with Cr or Fe (CrPt₃, FePt, FePt₃ and Fe₃Pt) lay about as far below."], "structure": {"cell": {"a": 5.339, "b": 9.767, "c": 10.794}, "sites": [["Ca", "8i", 0, 0, 0.3548], ["Co", "8f", 0.25, 0.25, 0.25], ["Ir", "4a", 0, 0, 0], ["Ir", "8e", 0.25, 0.25, 0], ["B", "16m", 0, 0.1626, 0.1379]], "relaxed_in": "r²SCAN", "before_relaxation": {"source": "a calculated one from the Open Quantum Materials Database", "space_group": "Fmmm", "cell": {"a": 5.377, "b": 9.804, "c": 10.856}, "sites": [["Ca", "8i", 0, 0, 0.3541], ["Co", "8f", 0.25, 0.25, 0.25], ["Ir", "4a", 0, 0, 0], ["Ir", "8e", 0.25, 0.25, 0], ["B", "16m", 0, 0.1624, 0.1379]]}}, "values": {"formation_energy_eV_per_atom": -0.511, "energy_above_hull_meV_per_atom": 98, "cohesive_energy_eV_per_atom": 5.94, "band_gap_eV": 0.0, "states_at_fermi_level_per_eV_per_atom": 0.44, "unenhanced_sommerfeld_coefficient_mJ_per_K2_per_mol_of_atoms": 1.05, "density_g_per_cm3": 9.65, "volume_Å3_per_atom": 12.79, "magnetic_order": "none", "formation_energy_with_spin_orbit_eV_per_atom": -0.503, "band_gap_with_spin_orbit_eV": 0.0, "states_at_fermi_level_with_spin_orbit_per_eV_per_atom": 0.49, "dimensions_of_bonding": 3, "is_polar": false, "nearest_neighbours_Å": {"Co–B": 1.99, "Ir–B": 2.17, "Ca–B": 2.83}, "neighbours": {"Ca": "8 B (2 at 2.83, 4 at 3.11 and 2 at 3.30 Å), 4 Co at 3.00 Å, 6 Ir (2 at 3.10 and 4 at 3.19 Å) and 3 Ca (1 at 3.13 and 2 at 3.50 Å)", "Co": "4 B at 1.99 Å, 2 Co at 2.67 Å, 2 Ir at 2.70 Å and 4 Ca at 3.00 Å", "Ir1": "4 B at 2.18 Å, 4 Ir at 2.78 Å and 4 Ca at 3.10 Å", "Ir2": "4 B at 2.17 Å, 4 Ir (2 at 2.67 and 2 at 2.78 Å), 2 Co at 2.70 Å and 4 Ca at 3.19 Å", "B": "2 Co at 1.99 Å, 3 Ir (2 at 2.17 and 1 at 2.18 Å) and 3 Ca (1 at 2.83 and 2 at 3.11 Å)"}, "lowest_mixture_of_other_formulas": [{"formula": "CaIr2B2", "space_group": "Fddd", "share_of_atoms": 0.682, "formation_energy_eV_per_atom": -0.779, "structure_is_from": "the Materials Project"}, {"formula": "CaCo2B2", "space_group": "I4/mmm", "share_of_atoms": 0.227, "formation_energy_eV_per_atom": -0.346, "structure_is_from": "OQMD"}, {"formula": "Co", "share_of_atoms": 0.091}], "energy_above_that_mixture_meV_per_atom": 98}, "notes_on_the_results": {"notes": ["The formation energy is relative to fcc Ca, ferromagnetic fcc Co (lower in r²SCAN than its usual form), fcc Ir and α-rhombohedral B.", "No lower state came from starting with parallel or opposed spins."]}, "run_times": {"relaxation_and_ground_state": ["The learned potential PET-OMat, first guess at the structure, which DFT may not use (11 atoms): 10 s on 4 vCPUs (AMD EPYC).", "r²SCAN single point, 7 runs (11 atoms): from 10 s (240 k-points, light settings) to 27 s (240 k-points, spin-polarised, light settings) on 4 vCPUs, summing to 1.9 min.", "r²SCAN single point, 5 runs: from 6 s (11 atoms, 9×9×9 k-mesh) to 30 s (22 atoms, 128 k-points, spin-polarised, light settings) on 16 vCPUs (AMD EPYC), summing to 84 s.", "r²SCAN relaxation, 2 runs (11 atoms): 11 s (256 k-points, 5 steps) and 36 s (9×9×9 k-mesh, 4 steps) on 16 vCPUs.", "r²SCAN single point with band energies (11 atoms, 320 k-points, bands at 264 k-points): 12 s on 16 vCPUs (AMD EPYC).", "r²SCAN single point with density of states (11 atoms, 162 k-points, 1,296-point k-mesh for the density of states): 10 s on 16 vCPUs (AMD EPYC).", "r²SCAN+SOC single point with density of states (11 atoms, 162 k-points, 1,296-point k-mesh for the density of states): 30 s on 16 vCPUs (AMD EPYC).", "Together these used 57 vCPU-minutes."]}}